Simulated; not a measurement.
{"formula": "PtHg", "space_group": "P4/mmm", "property": "relaxed structure and ground state", "method": {"name": "vdW-DF2", "program": "VASP 6.6.1", "in_general": "The crystal is relaxed with density functional theory in VASP, a plane-wave PAW code, using vdW-DF2, a nonlocal van der Waals functional, with spin. DFT starts from a learned potential's guess (PET-MAD or PET-OMat) where that lies near the starting structure, and from the starting structure too where the guess goes far. A few collinear magnetic orders are tried wherever a moment survives, and the relaxation keeps the starting symmetry unless such an order lowers it. All this is at 0 K, for perfectly ordered crystals, without zero-point energy, spin–orbit coupling or a Hubbard U. VASP gives the energies, forces and stresses, and our own optimiser moves the atoms and the cell, with the stress corrected for the finite cutoff."}, "structure": {"cell": {"a": 3.159, "c": 4.119}, "sites": [["Pt", "1a", 0, 0, 0], ["Hg", "1d", 0.5, 0.5, 0.5]], "relaxed_in": "vdW-DF2", "starting_structure": "a measured one from the Crystallography Open Database", "before_relaxation": {"space_group": "P4/mmm", "cell": {"a": 2.971, "c": 3.825}, "sites": [["Pt", "1a", 0, 0, 0], ["Hg", "1d", 0.5, 0.5, 0.5]]}}, "values": {"volume_Å3_per_atom": 20.56, "density_g_per_cm3": 15.98, "formation_energy_eV_per_atom": 0.263, "band_gap_eV": 0.0, "magnetic_order": "none"}, "measured": ["Measured at an unlisted temperature: a = 2.971 Å and c = 3.825 Å (Monatshefte für Chemie 84, 692, 1953; COD 1523215). The relaxed volume is 21.8% larger."], "notes_on_the_results": {"notes": ["Relaxed PtHg: space group P4/mmm, 2 atoms in the primitive cell, 20.56 Å³ per atom, 15.98 g/cm³", "Neighbours: Pt has 8 Hg at 3.04 Å and 4 Pt at 3.16 Å [cuboctahedron]. Hg has 8 Pt at 3.04 Å and 4 Hg at 3.16 Å [cuboctahedron].", "Formation energy: 0.263 eV per atom, from fcc Pt (space group Fm-3m) and fcc Hg (space group Fm-3m, not its usual form).", "Magnetism: no moments. No lower state came from starting with parallel spins.", "Band gap (vdW-DF2): none, so it is a metal. The density of states at the Fermi level, averaged over about 0.1 eV, is 0.29 per eV per atom."]}, "run_times": {"this_calculation": ["VASP, vdW-DF2 single point, 3 runs (2 atoms, light settings): from 20 s (972 k-points) to 51 s (972 k-points, spin-polarised) on 16 vCPUs (AMD EPYC), summing to 98 s.", "The learned potential PET-OMat, finite-difference Hessian to precondition DFT's relaxation, 2 runs (2 atoms): 8 to 10 s each on 4 vCPUs (Intel Xeon).", "VASP, vdW-DF2 relaxation, 2 runs (2 atoms, 4 steps): 1.9 min (1,134 k-points) and 3.0 min (2,592 k-points) on 16 vCPUs.", "VASP, vdW-DF2 single point with band energies (2 atoms, 1,134 k-points, bands at 258 k-points): 59 s on 16 vCPUs (Intel Xeon).", "Together these used 2.0 vCPU-hours."]}}